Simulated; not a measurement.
{"formula": "MgPt7In2P2", "space_group": "I4/mmm", "property": "electric field gradients and quadrupole couplings", "method": {"name": "r²SCAN", "program": "dft", "known_error": "In our tests on 74 crystals, 83 quadrupole couplings of various elements lay typically 10% from the measured ones, and within 25% four times in five, though small ones can be far off."}, "notes": ["The gradients are for atoms at rest. Vzz is the tensor's principal value of largest size. A coupling is the size of eQVzz/h, for the isotope's tabulated quadrupole moment Q (Stone, IAEA, INDC(NDS)-0833, 2021). A site's number counts its element's sites in the structure's order.", "Spin–orbit coupling is left out, which can move the gradients at and beside Pt and In. In our tests it moved some heavy elements' by next to nothing, and Bi's in Bi₂Se₃ by over half."], "caution": "Some of these results are doubtful; see the notes after them.", "values": {"sites": {"Mg": {"Vzz_1e21_V_per_m2": 0.11, "asymmetry": 0.0, "isotope": "25Mg", "quadrupole_coupling_size_MHz": 0.537, "highest_NQR_line_MHz": 0.161}, "Pt1": {"Vzz_1e21_V_per_m2": null}, "Pt2": {"Vzz_1e21_V_per_m2": null}, "Pt3": {"Vzz_1e21_V_per_m2": null}, "In": {"Vzz_1e21_V_per_m2": 3.24, "asymmetry": 0.0, "Vzz_axis": "along c (towards a neighbouring Pt)", "isotope": "115In", "quadrupole_coupling_size_MHz": 60.6, "highest_NQR_line_MHz": 10.1}, "P": {"Vzz_1e21_V_per_m2": -2.45, "asymmetry": 0.0}}}, "structure": {"cell": {"a": 3.862, "c": 29.451}, "sites": [["Mg", "2a", 0, 0, 0], ["Pt", "2b", 0, 0, 0.5], ["Pt", "4e", 0, 0, 0.3077], ["Pt", "8g", 0, 0.5, 0.0709], ["In", "4e", 0, 0, 0.2121], ["P", "4e", 0, 0, 0.3846]], "relaxed_in": "r²SCAN", "starting_structure": "a calculated one from the Alexandria database"}, "ground_state": {"method": "r²SCAN", "program": "dft", "energy_above_hull_meV_per_atom": 73, "magnetic_order": "none"}, "notes_on_the_results": {"notes": ["In 10²¹ V/m², Vzz comes out as −18.3 (asymmetry 0.00) at Pt1, −23.3 (asymmetry 0.00) at Pt2 and +8.66 (asymmetry 0.53) at Pt3. That isn't given as a value, since it's what is left of large parts that cancel, on which our codes have disagreed.", "By Löwdin's projections, In's p orbital along the axis of Vzz holds 0.59 electrons, and the two across it 0.62 each on average. These counts move charge from anions to cations, so they compare only between sites with like neighbours, and to about 0.03 electron. In our tests an imbalance of under 0.2 electron followed the gradient poorly.", "At Mg and P, a coarser mesh of k-points may change the gradient by up to a quarter, or by 0.04 × 10²¹ V/m² where it is small."]}, "run_times": {"this_property": ["r²SCAN single point with electric field gradients (12 atoms, 1,152 k-points): 12 s on 16 vCPUs (AMD EPYC).", "r²SCAN single point with electric field gradients (12 atoms, 400 k-points): 14 s on 4 vCPUs (AMD EPYC).", "r²SCAN single point (12 atoms, 400 k-points): 17 s on 4 vCPUs (AMD EPYC).", "Together these used 5.3 vCPU-minutes."]}}